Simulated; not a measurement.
{"formula": "MgHf2Zr2", "space_group": "C2/c", "property": "relaxed structure and formation energy", "method": {"name": "r²SCAN", "program": "dft", "known_error": "On alloys and other crystals with few anions or none in our tests, it missed measured formation enthalpies by 0.05 eV per atom and volumes by 1.5% on average. Its competing phases and elements may have used any of our builds. Put on one zero, their energies agreed within 0.13 meV per atom in nine of ten, but about one magnetic run in fifty ended in another state."}, "notes": ["A learned potential took the relaxation's first steps, and DFT finished it. No distortion of lower symmetry was looked for, except any that an order of spins or orbitals brings, so the crystal may be unstable against one.", "The values with spin–orbit coupling rest on a further run, with no atom moved. All the others leave it out.", "The hull is built from a list of measured and predicted phases of these elements, in the same method. Most of those were relaxed by a learned potential and then loosely by DFT, which in a few left the potential's cell as it was.", "In our tests the cohesive energies of 22 transition metals missed by 0.4 eV per atom on average, and a compound carries its elements' errors in proportion.", "The states at the Fermi level are averaged over about 0.1 eV.", "The formation energy is relative to hcp Mg, hcp Hf and ω-Zr (lower in r²SCAN than its usual form).", "Our list of phases has no other structure of this formula, so none was compared."], "structure": {"cell": {"a": 14.106, "b": 5.601, "c": 5.901, "beta": 104.95}, "sites": [["Mg", "4e", 0, 0.0828, 0.25], ["Hf", "8f", 0.1, 0.4195, 0.9526], ["Zr", "8f", 0.1974, 0.0959, 0.6598]], "relaxed_in": "r²SCAN", "before_relaxation": {"source": "a calculated one from the Alexandria database", "space_group": "C2/c", "cell": {"a": 14.133, "b": 5.597, "c": 5.913, "beta": 105.11}, "sites": [["Mg", "4e", 0, 0.0825, 0.25], ["Hf", "8f", 0.1003, 0.4199, 0.9528], ["Zr", "8f", 0.1977, 0.0958, 0.6595]]}}, "values": {"formation_energy_eV_per_atom": 0.062, "energy_above_hull_meV_per_atom": 83, "cohesive_energy_eV_per_atom": 5.1, "band_gap_eV": 0.0, "states_at_fermi_level_per_eV_per_atom": 0.97, "unenhanced_sommerfeld_coefficient_mJ_per_K2_per_mol_of_atoms": 2.28, "density_g_per_cm3": 8.31, "volume_Å3_per_atom": 22.52, "magnetic_order": "none", "formation_energy_with_spin_orbit_eV_per_atom": 0.061, "band_gap_with_spin_orbit_eV": 0.0, "states_at_fermi_level_with_spin_orbit_per_eV_per_atom": 0.97, "dimensions_of_bonding": 3, "is_polar": false, "nearest_neighbours_Å": {"Hf–Zr": 3.06, "Mg–Mg": 3.09}, "neighbours": {"Mg": "2 Mg at 3.09 Å, 4 Zr (2 at 3.13 and 2 at 3.18 Å) and 6 Hf (2 at 3.15, 2 at 3.21 and 2 at 3.23 Å) [anticuboctahedron]", "Hf": "5 Zr at 3.06 to 3.29 Å, 4 Hf (2 at 3.09, 1 at 3.15 and 1 at 3.19 Å) and 3 Mg (1 at 3.15, 1 at 3.21 and 1 at 3.23 Å) [anticuboctahedron]", "Zr": "5 Hf at 3.06 to 3.29 Å, 2 Mg at 3.13 and 3.18 Å and 5 Zr (2 at 3.14, 1 at 3.19 and 2 at 3.22 Å) [anticuboctahedron]"}, "lowest_mixture_of_other_formulas": [{"formula": "HfZr2", "space_group": "P6/mmm", "share_of_atoms": 0.6, "formation_energy_eV_per_atom": -0.03, "structure_is_from": "OQMD"}, {"formula": "MgHf", "space_group": "P4/nmm", "share_of_atoms": 0.4, "formation_energy_eV_per_atom": -0.007, "structure_is_from": "Alexandria"}], "energy_above_that_mixture_meV_per_atom": 83}, "notes_on_the_results": {"notes": ["No lower state came from starting with parallel or opposed spins."]}, "run_times": {"relaxation_and_ground_state": ["The learned potential PET-MAD, first guess at the structure, which DFT may not use (10 atoms): 12 s on 4 vCPUs (Intel Xeon).", "r²SCAN single point, 3 runs (10 atoms): from 18 s (48 k-points, spin-polarised) to 32 s (192 k-points, light settings) on 4 vCPUs (Intel Xeon), summing to 78 s.", "r²SCAN single point, 14 runs: from 11 s to 61 s (both of those: 10 atoms, 162 k-points, spin-polarised, light settings) on 16 vCPUs, summing to 5.9 min.", "r²SCAN relaxation (10 atoms, 200 k-points, 5 steps): 14 s on 16 vCPUs (Intel Xeon).", "r²SCAN single point with band energies (10 atoms, 243 k-points, bands at 268 k-points): 29 s on 16 vCPUs (Intel Xeon).", "r²SCAN single point with density of states (10 atoms, 100 k-points, 800-point k-mesh for the density of states): 18 s on 16 vCPUs (Intel Xeon).", "r²SCAN+SOC single point with density of states (10 atoms, 100 k-points, 800-point k-mesh for the density of states): 67 s on 16 vCPUs (Intel Xeon).", "Together these used 2.2 vCPU-hours."]}}